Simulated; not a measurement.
{"formula": "Sr2AgAs", "space_group": "Amm2", "property": "band gap", "method": {"name": "HSE06, without phonons or spin–orbit coupling", "program": "dft", "known_error": "In our tests HSE06 closed several narrow gaps, of up to 0.3 eV, and an optical one of 0.75 eV. A zero can also be false where the real crystal has a lower symmetry."}, "caution": "The crystal's structure or ground state is in some doubt; see the notes after the results.", "values": {"band_gap_eV": 0.0}, "structure": {"cell": {"a": 4.568, "b": 4.344, "c": 11.686}, "sites": [["Sr", "2a", 0, 0, 0], ["Sr", "2b", 0.5, 0, 0.2749], ["Ag", "2a", 0, 0, 0.7092], ["As", "2b", 0.5, 0, 0.5569]], "relaxed_in": "r²SCAN+rVV10", "starting_structure": "a calculated one from the Alexandria database"}, "ground_state": {"method": "r²SCAN+rVV10", "program": "dft", "energy_above_hull_meV_per_atom": 111, "band_gap_eV": 0.0, "magnetic_order": "none"}, "notes_on_the_results": {"notes": ["The bands touch, cross or nearly do, so any gap is under 0.05 eV.", "The band edges aren't followed once the gap has closed, so how far the bands overlap or have crossed is unknown.", "The remaining notes are on the crystal's structure and ground state.", "The ground state's bands, in r²SCAN+rVV10, touch or overlap only slightly, and that functional can close a real gap."]}, "run_times": {"this_property": ["HSE06 single point with band energies (4 atoms, 144 k-points, bands at 9 k-points): 17 s on 16 vCPUs (AMD EPYC)."]}}